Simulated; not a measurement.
{"formula": "Ba2TbNbO6", "space_group": "I4/m", "property": "lattice thermal conductivity", "of": {"temperature_K": 600}, "method": {"name": "the phonons' Boltzmann equation with three-phonon, four-phonon and isotope scattering, and wave-like tunnelling between branches, on forces from r²SCAN", "program": "Our DFT code, phono3py 4.13 and FourPhonon 1.3, with our own scripts for the force constants", "known_error": "In our tests near 300 K, some in PBEsol, crystals that were too anharmonic for this method or had imaginary modes came out at 0.3 to 4 times the measured value."}, "notes": ["An element's sites are numbered in the order in which the structure lists them.", "Wavevectors q are in the reciprocal axes of the conventional cell.", "Our tests of these vibrations against measurement had no crystal with a partly filled 4f shell in the core.", "The remaining notes are on the crystal's structure and ground state.", "Tb is calculated as trivalent, with its 4f electrons held in the core, so their moment and levels are left out. Its PAW file is pslibrary's, regenerated with an added f projector that was set by agreement with VASP.", "Tb's filled 4f level can really lie above the anions' bands, and narrow the gap greatly.", "The gap in r²SCAN is usually too narrow, unless a real 4f level lies inside it."], "caution": "Some of these results are doubtful; see the notes after them.", "values": {"conductivity_W_per_m_K": null}, "structure": {"cell": {"a": 5.975, "c": 8.518}, "sites": [["Ba", "4d", 0, 0.5, 0.25], ["Tb", "2a", 0, 0, 0], ["Nb", "2b", 0, 0, 0.5], ["O", "4e", 0, 0, 0.2651], ["O", "8h", 0.2343, 0.2967, 0]], "relaxed_in": "r²SCAN", "starting_structure": "a measured one from the Crystallography Open Database"}, "ground_state": {"method": "r²SCAN", "program": "our DFT code", "energy_above_hull_meV_per_atom": 0, "magnetic_order_without_4f_moments": "none"}, "notes_on_the_results": {"notes": ["The conductivity isn't settled, since at 600 K the calculated widths of its phonons are on average 14.3% of their frequencies, and we trust this perturbation theory only up to 8%. Without four-phonon scattering, whose calculated rates are unsure once they are so high, the mean width would be 8.9%. The fitted force constants give no imaginary phonon.", "The solution itself came to 1.06 W/(m K), as a mean over directions. That and the figures below may be far off, and count as no values. In our tests, crystals that were too anharmonic mostly came out at 0.4 to 0.9 times their measured conductivities, but CuI at 4 times. The force constants were fitted to the forces in 128 randomly displaced supercells, with Born charges found by perturbation theory in our DFT code with r²SCAN.", "By direction, the solution came to 1.04 W/(m K) in the plane of a and b, and 1.09 along c.", "The heat capacity is 2.59 MJ/(m³ K). In displacements as large as classical thermal motion's, the cubic forces are 20% of the harmonic ones. The strongest bonds set that figure, which says little of a loosely held atom. Over all the modes, most of which carry little heat, the phonons' widths are on average 14.3% of their frequencies, and would be 8.9% without four-phonon scattering. Four-phonon collisions make 36% of the scattering of those that carry the heat.", "Half of the heat is carried by phonons below 129 cm⁻¹, and nine tenths below 400, in a spectrum that reaches 794 and whose widest gap runs from 417 to 489. Half is carried by free paths of over 0.49 nm, in modes that hold 13% of the heat capacity. Half is carried by phonons that are faster than 2.0 km/s, and half by those that live longer than 0.25 ps. These medians follow whichever modes still carry the heat, so more scattering can raise them.", "By frequency, in steps of 100 cm⁻¹ from zero, the shares of the heat are 33, 40, 8, 9, 2 and 7%, with 1% above 600. By branch, counted from the lowest at each wavevector, the first 6 carry 8, 14, 2, 3, 3 and 3%, and the other 24 together 67%.", "These are the 8 modes with the largest shares of the heat on this mesh of 810 wavevectors, each with its number of equivalent wavevectors, its frequency, speed and lifetime, and their joint share: branch 2 at q = (1/9, 0, 0), ×4, 23 cm⁻¹, 3.6 km/s, 4.3 ps, 2.7%; branch 2 at q = (1/9, 1/9, 0), ×4, 27 cm⁻¹, 3.0 km/s, 3.0 ps, 1.1%; branch 4 at q = (1/9, 0, 0), ×4, 36 cm⁻¹, 5.7 km/s, 0.46 ps, 0.7%; branch 2 at q = (1/9, 0, 1/5), ×8, 32 cm⁻¹, 3.0 km/s, 0.77 ps, 0.7%; branch 5 at q = (1/9, 0, 1/5), ×8, 62 cm⁻¹, 5.2 km/s, 0.25 ps, 0.7%; branch 4 at q = (1/9, 1/9, 0), ×4, 53 cm⁻¹, 5.5 km/s, 0.46 ps, 0.6%; branch 2 at q = (1/9, 1/9, 1/5), ×8, 40 cm⁻¹, 2.8 km/s, 0.84 ps, 0.6%; branch 5 at q = (2/9, 0, 0), ×4, 69 cm⁻¹, 4.8 km/s, 0.61 ps, 0.5%. The modes nearest Γ also stand for the longer waves that the mesh misses, so their shares, and those of the lowest frequencies, depend on the mesh. The four-phonon rates are sampled at random, so the lifetime and share of a mode that is scattered mostly that way can be far off.", "It would be 34% higher without four-phonon scattering, the same with one isotope of each element, and 1% lower by relaxation times, which treat every collision as resisting the flow. Tunnelling between modes gives 56% of it, or 0.59 W/(m K), which is left out of the shares of the heat above. In grains of 100 nm, whose walls scatter every phonon, it is 1.05 W/(m K), or 99% as much. Of the heat in those grains, tunnelling aside, half is carried below 129 cm⁻¹ and nine tenths below 401, and the lowest three branches carry 23%. With the bulk crystal's tunnelling, the conductivity within such a grain is 1.04 W/(m K) along a, 1.04 along b and 1.09 along c. Tunnelling isn't calculated again for the mean values without four-phonon scattering, with one isotope of each element and in grains, but is held at 0.59 W/(m K).", "By the fitted force constants, the lowest optical mode at Γ is 17 cm⁻¹, with 97% of its kinetic energy on O (52% on O1 and 45% on O2); and the lowest mode of the waves that double the cell, at q = (1/2, 1/2, 0), is 55 cm⁻¹, with 63% of its kinetic energy on O (32% on O1 and 31% on O2) and 37% on Ba. Under 40 cm⁻¹ the fit can be off by tens of cm⁻¹, and can hide a weak instability.", "At 600 K its phonons are strongly damped. Heat then also shifts their frequencies, which is left out, and can change the value by a third or more. The 4f levels of Tb, which scatter phonons and hold heat in a real crystal, are left out.", "A separate calculation of its harmonic spectrum, by frozen waves, found no imaginary mode at its own wavevectors."]}, "run_times": {"this_property": ["Drawing of randomly displaced supercells: 2 s on 4 vCPUs (AMD EPYC).", "Our DFT code, r²SCAN single point, 116 runs: from 8 s (30 atoms, 4 k-points) to 30 s (40 atoms, 2×2×2 k-mesh) on 4 vCPUs (AMD EPYC), summing to 36 min.", "Our DFT code, r²SCAN single point, 16 runs (50 atoms): from 7 s to 17 s (both of those: 2×2×2 k-mesh) on 16 vCPUs (AMD EPYC), summing to 3.1 min.", "Our DFT code, r²SCAN DFPT permittivity and Born charges with their ground state (10 atoms, 4×4×4 k-mesh, 4×4×4 k-mesh for the field's response in a reduced basis, 288-point k-mesh for the sum of the electric susceptibility): 69 s on 16 vCPUs (AMD EPYC).", "phono3py and FourPhonon, phonon Boltzmann transport with three-phonon scattering and randomly sampled four-phonon processes, after a fit of force constants to given forces (10 atoms, 810 three-phonon q-points): 2.5 min on 16 vCPUs (AMD EPYC).", "Together these used 4.2 vCPU-hours."]}}